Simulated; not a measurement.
{"formula": "Y4FeGa", "space_group": "P-1", "property": "relaxed structure and formation energy", "method": {"name": "r²SCAN", "program": "dft", "known_error": "On magnetic metals in our tests, it missed measured formation enthalpies by 0.08 eV per atom and volumes by 2% on average. Its competing phases and elements may have used any of our builds. Put on one zero, their energies agreed within 0.13 meV per atom in nine of ten, but about one magnetic run in fifty ended in another state."}, "notes": ["A learned potential took the relaxation's first steps, and DFT finished it. No distortion of lower symmetry was looked for, except any that an order of spins or orbitals brings, so the crystal may be unstable against one.", "The hull is built from a list of measured and predicted phases of these elements, in the same method. Most of those were relaxed by a learned potential and then loosely by DFT, which in a few left the potential's cell as it was.", "In our tests the cohesive energies of 22 transition metals missed by 0.4 eV per atom on average, and a compound carries its elements' errors in proportion.", "The states at the Fermi level are averaged over about 0.1 eV.", "A label such as Y1 counts that element's sites, in the structure's order.", "The formation energy is relative to hcp Y (ferromagnetic in r²SCAN, unlike the real metal; the moments lower that metal by about 40 meV per Y atom), ferromagnetic bcc Fe and α-Ga.", "Our list of phases has no other structure of this formula, so none was compared.", "r²SCAN puts the magnetic metals Cr, Fe and Co too low in energy beside many of their compounds, so one that has been made can seem unstable, most of all where that element is among its competing phases. In our tests, the formation energies of CoSb, Co₂P, Zr₂Co, HfCo₂, FeGe, FeSi and Cr₃Si lay about 0.1 to 0.2 eV per atom above measured ones, but those of Pt's alloys with Cr or Fe (CrPt₃, FePt, FePt₃ and Fe₃Pt) lay about as far below.", "r²SCAN can give a metal moments that are too large, or that the real one lacks, and can choose the wrong order."], "structure": {"cell": {"a": 6.083, "b": 7.472, "c": 7.879, "alpha": 112.68, "beta": 101.65, "gamma": 96.79}, "sites": [["Y", "2i", 0.0254, 0.2698, 0.4358], ["Y", "2i", 0.0962, 0.2239, 0.8594], ["Y", "2i", 0.4077, 0.6138, 0.2798], ["Y", "2i", 0.4382, 0.0754, 0.2088], ["Fe", "2i", 0.2974, 0.9987, 0.4965], ["Ga", "2i", 0.2387, 0.638, 0.8851]], "relaxed_in": "r²SCAN", "before_relaxation": {"source": "a calculated one from the Alexandria database", "space_group": "C2/c", "cell": {"a": 8.457, "b": 12.4, "c": 6.106, "beta": 106.22}, "sites": [["Y", "8f", 0.1055, 0.1665, 0.0399], ["Y", "8f", 0.209, 0.4216, 0.4077], ["Fe", "4e", 0, 0.0014, 0.25], ["Ga", "4e", 0, 0.6261, 0.25]]}}, "values": {"formation_energy_eV_per_atom": -0.166, "energy_above_hull_meV_per_atom": 110, "cohesive_energy_eV_per_atom": 4.16, "band_gap_eV": 0.0, "states_at_fermi_level_per_eV_per_atom": 0.67, "unenhanced_sommerfeld_coefficient_mJ_per_K2_per_mol_of_atoms": 1.59, "density_g_per_cm3": 5.06, "volume_Å3_per_atom": 26.33, "magnetic_order": "antiferromagnetic", "kind_of_order_is_decided_in_this_method": true, "net_moment_μB_per_formula_unit": 0.0, "dimensions_of_bonding": 3, "is_polar": false, "nearest_neighbours_Å": {"Fe–Fe": 2.45, "Y–Fe": 2.81, "Y–Ga": 3.03}, "neighbours": {"Y1": "2 Fe at 2.88 and 2.91 Å, 2 Ga at 3.07 and 3.40 Å and 6 Y at 3.26 to 3.51 Å", "Y2": "2 Fe at 3.02 and 3.27 Å, 2 Ga at 3.03 and 3.13 Å and 8 Y at 3.41 to 3.81 Å", "Y3": "2 Fe at 2.88 and 2.96 Å, 3 Ga (1 at 3.15, 1 at 3.17 and 1 at 3.87 Å) and 9 Y at 3.43 to 3.96 Å", "Y4": "2 Fe at 2.81 and 2.82 Å (52° apart), 2 Ga at 3.13 and 3.17 Å and 9 Y at 3.32 to 3.87 Å", "Fe": "1 Fe at 2.45 Å and 8 Y at 2.81 to 3.27 Å", "Ga": "10 Y (8 at 3.03 to 3.40 and 2 at 3.87 to 3.95 Å)"}, "lowest_mixture_of_other_formulas": [{"formula": "Y3Ga2", "space_group": "I4/mcm", "share_of_atoms": 0.417, "formation_energy_eV_per_atom": -0.653, "structure_is_from": "the Materials Project"}, {"formula": "Y", "share_of_atoms": 0.373}, {"formula": "Y6Fe23", "space_group": "Fm-3m", "share_of_atoms": 0.21, "formation_energy_eV_per_atom": -0.017, "structure_is_from": "the Materials Project"}], "energy_above_that_mixture_meV_per_atom": 110}, "notes_on_the_results": {"notes": ["The crystal's relaxation began in space group C2/c with 12 atoms in the primitive cell, and didn't keep that symmetry."]}, "run_times": {"relaxation_and_ground_state": ["The learned potential PET-OMat, first guess at the structure, which DFT may not use (12 atoms): 8 s on 4 vCPUs (AMD EPYC).", "r²SCAN single point (12 atoms, 30 k-points, spin-polarised): 27 s on 4 vCPUs (AMD EPYC).", "r²SCAN single point, 20 runs: from 9 s (12 atoms, 160 k-points, light settings) to 2.5 min (24 atoms, 144 k-points, spin-polarised) on 16 vCPUs (AMD EPYC), summing to 18 min.", "r²SCAN relaxation, 3 runs (spin-polarised): from 46 s (12 atoms, 150 k-points, 7 steps) to 3.0 min (24 atoms, 72 k-points, 13 steps) on 16 vCPUs (AMD EPYC), summing to 6.4 min.", "r²SCAN single point with band energies (24 atoms, 144 k-points, bands at 208 k-points, spin-polarised): 3.1 min on 16 vCPUs (AMD EPYC).", "Together these used 7.3 vCPU-hours."]}}